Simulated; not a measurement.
{"material": "amorphous In₀.₈Y₀.₂O₁.₅ on GaN", "family": "amorphous insulators on GaN and silicon carbide", "design": {"channel": "GaN", "host": "In", "guest": "Y", "share": 0.2, "nitrogen": 0}, "what": "band alignment of amorphous In₀.₈Y₀.₂O₁.₅ on GaN(0001)", "method": "The line-up is the mean of 10 stacks in r²SCAN, and the insulator's edges are the median of 6 vibrating cells in dielectric-dependent PBE0. All were quenched with the learned potential PET-MAD. The channel's edges are HSE06's, with spin–orbit coupling. The code is our DFT code, but for the channel's lattice and spin–orbit shift and the permittivity, which are VASP's. The interfaces are abrupt, with no interlayer. A stack has a gap if r²SCAN gives it over 0.3 eV at its one k-point. The others are averaged in, and the barriers are unsound if they are the majority. The optical permittivity is from r²SCAN in VASP.", "check_against_measurements": {"summary": "Barriers for holes were compared with 18 photoemission values from three groups, mostly of simple oxides on GaN. A change of insulator within one group's values was 0.63 eV off, against 1.03 eV for predicting no change, but among the metal oxides alone it was hardly better than predicting no change. Barriers for electrons failed the same check (1.6 eV off, no better than no change), and oxynitrides, the interface's own dipole and the other properties are unchecked.", "properties": {"barrier for holes": {"bar": "missed, with an error in a change of 0.63 eV, where 0.5 was allowed and predicting no change gives 1.03", "least_change_taken_as_resolved": "0.65 eV"}}, "failed": {"barrier for electrons": "an error in a change of 1.63 eV, against a bar of 0.50 and 1.60 for predicting no change"}}, "known_limit": "Against 12 measured cases on GaN and SiC, ten of this method's conduction edges were within about 0.8 eV, as often high as low. MgO's was about 3 eV too low, and that of an oxide of Al and Ti 1.5 eV too high. So a change in the barrier for electrons between insulators was no better than predicting none.", "caveats": ["By our own rule, a cell is partly crystallised if its cations' strongest Bragg peak is over half a perfect crystal's. Glassy ones have 0.15 to 0.4 of it, and some lie between.", "The hybrid's gaps of these glasses can miss those of real films by about 2 eV either way. Silica's is 9.9 eV against a measured 8.9 (Afanas'ev and Stesmans, 2000), and MgO's barriers on GaN are 2.3 eV for holes and 0.1 for electrons, against a measured 1.2 and 2.8 (Supardan and colleagues, 2019)."], "percent_of_stacks_with_a_gap": 100.0, "channel_gap_ev": 3.154, "values": {"electron_barrier_ev": -1.421, "hole_barrier_ev": 1.35, "insulator_gap_ev": 3.083, "density_g_cm3": 6.318, "optical_permittivity": 4.242}, "standard_errors_of_sampling": {"electron_barrier_ev": 0.077, "hole_barrier_ev": 0.076, "insulator_gap_ev": 0.06, "density_g_cm3": 0.053, "optical_permittivity": 0.041}, "partly_crystallised_but_counted_with_the_rest": {"stacks": "1 of 10", "cells_of_the_glass": "0 of 6"}, "definitions": "The barrier for holes is the channel's valence edge less the insulator's, and that for electrons is the insulator's conduction edge less the channel's. By our own rule, the glass's valence edge passes over one filled level for every 20 anions, which in oxides usually puts it 0.2 to 0.7 eV under the highest, and with nitrogen can put it further. Its conduction edge passes over up to as many empty levels that are spread over fewer than ten atoms.", "run_times": ["r²SCAN and HSE06 on the channel's crystal in our DFT code (4 atoms): 11 s on 16 vCPUs (Intel Xeon).", "melt, quench and vibrations of the glass with PET-MAD, 6 runs (115 atoms): 1,136 to 2,572 s each on 4 vCPUs (AMD EPYC, Intel Xeon).", "r²SCAN relaxation of the glass in our DFT code, 6 runs (115 atoms): 101 to 477 s each on 16 vCPUs (AMD EPYC, Intel Xeon).", "levels of the glass in our DFT code, once with HSE06 and twice with dielectric-dependent PBE0, 6 runs (115 atoms): 324 to 679 s each on 16 vCPUs (AMD EPYC, Intel Xeon).", "melt and quench of the insulator on the channel with PET-MAD, 10 runs (302 atoms): 774 to 1,730 s each on 16 vCPUs (AMD EPYC, Intel Xeon).", "r²SCAN relaxation of the stack in our DFT code, 10 runs (392 atoms): 399 to 1,588 s each on 16 vCPUs (AMD EPYC, Intel Xeon)."]}